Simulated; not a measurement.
{"formula": "Y2PdTe", "space_group": "R-3m", "property": "plasma frequency and Fermi velocity", "method": {"name": "r²SCAN+rVV10", "program": "The DFT code and BoltzTraP2 26.3.1", "known_error": "In our tests on 28 metals, its plasma frequencies missed the measured ones by 13% in the median and were mostly too high, most of all in the magnets Fe and FeSn, at 1.7 and 2.6 times the measured."}, "notes": ["BoltzTraP2 interpolated the bands from 512 irreducible k-points. The sums over the Fermi surface are at 300 K, without spin–orbit coupling. The plasma frequency is Drude's, unscreened. All electrons are taken to have one mean free path λ, which isn't calculated. Correlations that make electrons heavier are left out."], "structure": {"cell": {"a": 4.123, "c": 21.792}, "sites": [["Y", "6c", 0, 0, 0.2614], ["Pd", "3a", 0, 0, 0], ["Te", "3b", 0, 0, 0.5]], "relaxed_in": "r²SCAN+rVV10", "starting_structure": "a calculated one from the Alexandria database"}, "values": {"plasma_frequency_eV": 2.91, "rms_fermi_velocity_1e5_m_per_s": 3.56, "resistivity_times_mean_free_path_1e-16_ohm_m2": 23.4, "lowest_plasma_frequency_eV": 2.73, "highest_plasma_frequency_eV": 3.24, "resistivity_times_mean_free_path_along_best_axis_1e-16_ohm_m2": 19.9, "resistivity_times_mean_free_path_along_worst_axis_1e-16_ohm_m2": 25.7}, "ground_state": {"method": "r²SCAN+rVV10", "program": "dft", "energy_above_hull_meV_per_atom": 77, "magnetic_order": "none"}, "notes_on_the_results": {"notes": ["The plasma frequency is 2.73 eV in the ab plane and 3.24 along c, with a root mean square of 2.91. On their own k-mesh, these sums have 0.68 states per eV and atom at the Fermi level.", "The resistivity times λ is 25.7 × 10⁻¹⁶ Ω m² in the ab plane and 19.9 along c, with a harmonic mean of 23.4."]}, "run_times": {"this_property": ["r²SCAN+rVV10 single point with band energies, 2 runs (4 atoms, 500 k-points): 6 s (bands at 98 k-points) and 6 s (bands at 213 k-points) on 4 vCPUs (AMD EPYC).", "r²SCAN+rVV10 single point with band energies, 3 runs (4 atoms, 500 k-points): from 4 s to 7 s (both of those: bands at 320 k-points) on 16 vCPUs, summing to 16 s.", "BoltzTraP2, band interpolation and Boltzmann transport, 3 runs (4 atoms, 2 bands): from 3 s (213 irreducible k-points) to 4 s (98 irreducible k-points) on 4 vCPUs (AMD EPYC), summing to 10 s.", "Together these used 5.7 vCPU-minutes."]}}